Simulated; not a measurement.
{"formula": "Ba2Au15Sn2", "space_group": "R-3m", "property": "Mössbauer parameters", "of": {"nucleus": "197Au"}, "method": {"name": "r²SCAN", "program": "dft", "known_error": "Those of linear gold(I) were 11 to 38% too small, and those of square-planar gold(III) up to 1.9 mm/s off, most of all where the measured one is near zero."}, "notes": ["Spin–orbit coupling is left out, which can move the gradients at and beside Au and Sn. In our tests it moved some heavy elements' by next to nothing, and Bi's in Bi₂Se₃ by over half."], "values": {"sites": {"Au1": {"isomer_shift_mm_per_s": null, "quadrupole_splitting_mm_per_s": -1.5, "Vzz_1e21_V_per_m2": -12.8, "asymmetry": 0.79, "Vzz_axis": "at right angles to c"}, "Au2": {"isomer_shift_mm_per_s": null, "quadrupole_splitting_mm_per_s": -2.3, "Vzz_1e21_V_per_m2": -21.4, "asymmetry": 0.27, "Vzz_axis": "along c"}, "Au3": {"isomer_shift_mm_per_s": null, "quadrupole_splitting_mm_per_s": -2.07, "Vzz_1e21_V_per_m2": -17.8, "asymmetry": 0.78, "Vzz_axis": "at right angles to c"}}}, "structure": {"cell": {"a": 9.968, "c": 13.97}, "sites": [["Ba", "6c", 0, 0, 0.3485], ["Au", "9d", 0.5, 0, 0.5], ["Au", "18f", 0.3207, 0, 0], ["Au", "18h", 0.1656, 0.8344, 0.4938], ["Sn", "6c", 0, 0, 0.0997]], "relaxed_in": "r²SCAN", "starting_structure": "a calculated one from the Alexandria database"}, "ground_state": {"method": "r²SCAN", "program": "dft", "energy_above_hull_meV_per_atom": 30, "magnetic_order": "none"}, "notes_on_the_results": {"notes": ["The parameters are for atoms at rest. Velocities are for the γ ray of 77.3 keV. The splitting has the sign of eQVzz, for the ground level's tabulated quadrupole moment Q of +547 mb (Stone, IAEA, INDC(NDS)-0833, 2021). A site's number counts its element's sites in the structure's order.", "At Au1 the isomer shift comes out as +0.31 mm/s.", "At Au2 the isomer shift comes out as +1.49 mm/s.", "At Au3 the isomer shift comes out as +0.72 mm/s.", "By Löwdin's projections in the DFT code, Au1's d orbitals hold 9.72 electrons, and dxy + dx²−y² − (dxz + dyz)/2 − dz² is 0.00, with z along the axis of Vzz; Au2's d orbitals hold 9.76 electrons, and dxy + dx²−y² − (dxz + dyz)/2 − dz² is +0.03, with z along the axis of Vzz; Au3's d orbitals hold 9.73 electrons, and dxy + dx²−y² − (dxz + dyz)/2 − dz² is +0.02, with z along the axis of Vzz. These counts move charge from anions to cations, so they compare only between sites with like neighbours, and to about 0.03 electron. A positive imbalance makes Vzz more positive, but uneven p orbitals, which aren't counted, often outweigh it.", "The isomer shift is against a source in Pt, from the density at the nucleus by a straight line that is fitted to the measured shifts of 12 sites. It misses those by nearly a fifth of their range, so the shift isn't given as a value."]}, "run_times": {"this_property": ["r²SCAN single point with electric field gradients (19 atoms, 500 k-points): 3.2 min on 4 vCPUs (Intel Xeon).", "r²SCAN single point with electric field gradients on a coarser k-mesh as a check (19 atoms, 256 k-points): 1.8 min on 4 vCPUs (Intel Xeon).", "r²SCAN single point (19 atoms, 256 k-points): 57 s on 16 vCPUs (Intel Xeon).", "Together these used 35 vCPU-minutes."]}}